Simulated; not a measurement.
{"formula": "C4H8F2O6Pb2S2", "space_group": "C2/c", "property": "Bader charges", "method": {"name": "r²SCAN+rVV10, with Bader's analysis of the density", "program": "our DFT code", "known_error": "In our tests on over 100 crystals, our DFT code's and VASP's mean charges of an element differed by 0.01 e in the median, and by about 0.3 e at most, in perchlorates, where our DFT code's match a calculation with all the electrons."}, "notes": ["Sites are numbered by element in the order of the structure's list, and are given only where an element's atoms differ by 0.05 e or more.", "A Bader charge is not an oxidation state: in a salt it's usually smaller, and in an alloy it also counts how the atoms share the space.", "Our own script averages the atoms' charges, and gives any maximum of the density on a bond between two like atoms of a non-metal or metalloid to those atoms.", "The values leave out spin–orbit coupling.", "The remaining notes are on the crystal's structure and ground state.", "The gap in r²SCAN+rVV10 is typically 20 to 30% too narrow, by our tests.", "With spin–orbit coupling a gap in r²SCAN+rVV10 is usually too narrow, so it needn't be nearer the real one than the gap without."], "structure": {"cell": {"a": 26.569, "b": 4.567, "c": 8.714, "beta": 97.57}, "sites": [["Pb", "8f", 0.2041, 0.0159, 0.3571], ["H", "8f", 0.0256, 0.2754, 0.1153], ["H", "8f", 0.0292, 0.2759, 0.9152], ["H", "8f", 0.0698, 0.234, 0.6414], ["H", "8f", 0.0731, 0.2336, 0.4389], ["C", "8f", 0.0251, 0.4181, 0.0141], ["C", "8f", 0.0701, 0.3728, 0.5394], ["O", "8f", 0.1249, 0.2482, 0.2082], ["O", "8f", 0.1297, 0.2535, 0.9313], ["O", "8f", 0.1699, 0.3555, 0.5951], ["S", "8f", 0.1281, 0.431, 0.0714], ["F", "8f", 0.2481, 0.4623, 0.8759]], "relaxed_in": "r²SCAN+rVV10", "starting_structure": "a measured one from the Crystallography Open Database"}, "values": {"mean_charges_e": {"Pb": 1.6, "H": 0.05, "C": -0.05, "O": -1.4, "S": 3.33, "F": -0.8}, "charges_of_unlike_sites_e": {"H1": 0.01, "H2": 0.01, "H3": 0.08, "H4": 0.09, "C1": 0.04, "C2": -0.15}, "mean_basin_volumes_Å3": {"Pb": 20.1, "H": 7.0, "C": 8.6, "O": 15.4, "S": 5.0, "F": 13.6}}, "ground_state": {"method": "r²SCAN+rVV10", "program": "our DFT code", "energy_above_hull_meV_per_atom": 115, "magnetic_order": "none"}, "run_times": {"this_property": ["Our DFT code, r²SCAN+rVV10 single point with Bader charges (48 atoms, 96 k-points): 44 s on 16 vCPUs (AMD EPYC)."]}}